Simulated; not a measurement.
{"formula": "BaRhP", "space_group": "P2_13", "property": "optical response and colour of a metal", "method": {"name": "r²SCAN", "program": "dft", "known_error": "In our tests on 21 metals, its reflectance near 633 nm missed the measured one by 4 percentage points in the median, but by 19 to 28 in copper, TiN and AuAl₂, and in an earlier test by 38 in VN."}, "notes": ["The spectrum is that of independent particles, without local fields or spin–orbit coupling. The free electrons' damping isn't calculated, but taken as 0.1 eV. The transitions between bands are smeared by 0.1 eV, and their lifetimes, which would smooth peaks and dips, are left out.", "A reflectance is a flat surface's at normal incidence, and the colour is that of its mirror reflection in daylight. They and ε are means over polarisations. The film is free-standing and has that mean ε, and the sunlight is AM1.5G. The sphere is far smaller than the wavelength, and a value for a range is a mean over photon energy. The dip is the lowest clear local minimum from 390 to 750 nm, and its place is only rough.", "The lowest plasmon is taken as the first energy at which ε₁ rises through zero with an ε₂ under 2, or under 5 if that zero is sharp. The strongest peak of energy loss can lie far higher. Over 8 eV ε₁ often grazes zero, so the plasmon can be many eV wide, and another zero could have counted. Its energy hasn't been tested against measurement."], "values": {"unscreened_plasma_energy_of_free_electrons_eV": 2.27, "lowest_plasmon_eV": 12.15, "interband_onset_eV": null, "reflectance_percent": {"450 nm": 44, "550 nm": 48, "633 nm": 47, "650 nm": 44}, "permittivity_at_633_nm": {"ε1": 9.3, "ε2": 18}, "dip_in_reflectance": {"wavelength_nm": 750, "reflectance_percent": 39}, "interband_ε2": {"0.5 eV": 29, "0.75 eV": 25, "1 eV": 24, "1.25 eV": 20, "1.5 eV": 14, "2 eV": 19, "3 eV": 11, "5 eV": 5.4}, "colour_CIELAB": {"L*": 75, "a*": 0, "b*": 2, "C*": 2}, "sunlight_absorbed_by_an_opaque_piece_percent": 53, "daylight_through_a_10_nm_film_percent": 27, "absorption_of_a_small_sphere_in_water_um2_per_um3": {"400 to 700 nm": 17, "700 to 1350 nm": 6.9}, "mean_interband_ε2_from_800_to_2500_nm": 22}, "structure": {"cell": {"a": 6.5}, "sites": [["Ba", "4a", 0.1187, 0.1187, 0.1187], ["Rh", "4a", 0.8475, 0.8475, 0.8475], ["P", "4a", 0.4044, 0.4044, 0.4044]], "relaxed_in": "r²SCAN", "starting_structure": "a calculated one, made by putting other elements into a structure from the Materials Project or the Crystallography Open Database and relaxing it with the learned potential PET-OMat"}, "ground_state": {"method": "r²SCAN", "program": "dft", "energy_above_hull_meV_per_atom": 0, "magnetic_order": "none"}, "notes_on_the_results": {"notes": ["The mean ε₁ first rises through zero at 0.34 eV, but with an ε₂ of 51 that is too damped to count as a plasmon. The lowest zero that is sharp, or has little loss, is the plasmon at 12.15 eV.", "Up to 8 eV, the mean ε₂ of the transitions between bands has a local peak of 19 at 2.0 eV. It is already over 1 at 0.3 eV, the lowest energy that is looked at, so no onset is given. A clear window, in which it stays under 1 just above the plasmon, is looked for only where the plasmon lies under 5 eV.", "Between 0.5 and 5 eV, a small sphere of it in water absorbs with its most prominent peak at 3.40 eV, where its cross-section for each volume is 50 μm² per μm³ and ε is −0.96 + 6.2i. The sphere's plasmon needs ε₁ near −3.5 and a small ε₂."]}, "run_times": {"this_property": ["r²SCAN single point with independent-particle optics (12 atoms, 250 k-points, 183 bands, k·p interpolation between the k-points): 86 s on 4 vCPUs (AMD EPYC)."]}}